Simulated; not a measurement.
{"formula": "Bi2ScGaO6", "space_group": "P2_1/c", "property": "point defect", "of": {"defect": "Bi vacancy"}, "method": {"name": "HSE06 supercell at one k-point, with the atoms held where r²SCAN left them after a search in PBEsol, and corrected for its size", "program": "VASP 6.6.1, with our DFT code for the band gap and the permittivities, and pydefect 0.10.1 for the correction"}, "notes": ["Charges from +1 to −3 were calculated, in a supercell of 80 atoms whose images lie 10.9 Å apart. There, at one mean-value k-point, away from Γ, VASP relaxed 53 defect structures with PBEsol, and then, with r²SCAN, the best at each charge that the defect held. A relaxation stops, often at its first step in the second functional, once it is predicted to gain under 4 meV more in the first or 8 meV in the second, and that gain is counted. One that runs out of steps may have up to 50 meV left. The size correction (after Kumagai and Oba) uses a static permittivity of 63 to over 200 by axis.", "At a charge of −1 or above, the vacancy's holes can bond the anions around it in many ways. So further starting structures brought those anions together, or moved one towards the empty site. The most promising new structures, if any, were also relaxed in r²SCAN, and count where it finds them clearly lower. A still lower one isn't ruled out.", "Only the nearest neighbours are listed, so longer bonds may be left out.", "In such a compound of Bi, HSE06's gap may be too wide as well as too narrow, and the levels' depths err with it.", "The remaining notes are on the crystal's structure and ground state.", "With spin–orbit coupling a gap in r²SCAN is usually too narrow, so it needn't be nearer the real one than the gap without."], "caution": "Some of these results are doubtful; see the notes after them.", "structure": {"cell": {"a": 5.471, "b": 5.72, "c": 9.592, "beta": 124.7}, "sites": [["Bi", "4e", 0.2405, 0.0448, 0.749], ["Sc", "2a", 0, 0, 0], ["Ga", "2d", 0.5, 0, 0.5], ["O", "4e", 0.1511, 0.1905, 0.4528], ["O", "4e", 0.2667, 0.7036, 0.4514], ["O", "4e", 0.3575, 0.0289, 0.2571]], "relaxed_in": "r²SCAN", "starting_structure": "a calculated one from the Alexandria database"}, "values": {"host_band_gap_eV": 3.93, "stable_charges": null, "transition_levels": [{"charges": "+1/-3", "above_valence_band_eV": null, "below_conduction_band_eV": null}]}, "ground_state": {"method": "r²SCAN", "program": "our DFT code", "energy_above_hull_meV_per_atom": 57, "magnetic_order": "none"}, "notes_on_the_results": {"notes": ["VASP then ran HSE06 on four of the defect's structures and on the perfect cell, with the atoms held. Those are the states that were stable in r²SCAN or might become so, and the hybrid hasn't tested any other charge. The valence-band top is the perfect cell's highest level, moved by r²SCAN's step from its k-point to the true top, and the gap of 3.9 eV is HSE06's by our DFT code. These values leave out spin–orbit coupling, which narrows the ground state's gap by 0.58 eV.", "As the Fermi level rises through the gap, the defect's charge seems to go from +1 to −3. (+1/−3) isn't settled: at a charge of −2, the search for a trapped hole found only one that has at most a quarter of its orbital on any one atom, and whose depth this method can't give. Such a carrier can still be a small polaron that one atom shares with its neighbours. By r²SCAN or r²SCAN+rVV10, with the self-interaction taken out, most that we examined had over two thirds of their orbital on seven atoms. Whatever that state's energy, the charges −1 and −3 cross 0.40 eV above the valence-band top and 3.53 eV below the conduction-band bottom. The charge of +1 may not be stable at all, since the state at a charge of −2 may lie lower.", "Counting from the valence-band top, the study from r²SCAN's energies, in the same gap, has (+1/−1) unsettled at 0.25 eV; (−1/−3) unsettled at 0.47 eV. Not all of that study's levels are settled.", "At a charge of −3, its 8 nearest O (at first 2.27 to 2.74 Å away) move by up to 0.3 Å outwards. At a charge of +1, one O atom nearby moves 1.2 Å, and then has 1 O at 1.50 Å, while 2 other O atoms move 0.6 Å.", "At a charge of 0, HSE06 leaves a force of 1.0 eV/Å, net of any in the perfect cell, on an atom of a localised state that misses being stable by 0.45 eV, so that state might gain up to some tenths of an eV by relaxing.", "These further numbers aren't settled. By HSE06's own states, at +1, 0, −1 and −3, (+1/−3) lies 0.47 eV above the valence-band top.", "The remaining notes are on the crystal's structure and ground state.", "Without spin–orbit coupling, a wide gap in r²SCAN of an oxide of Bi is typically within about 10% of the measured edge of absorption."], "on_the_method": {"known_error": "This sort of defect wasn't checked systematically, but donors' levels deeper than 0.1 eV were 0.3 eV from measured ones on average, and anion vacancies' 0.5 eV."}}, "run_times": {"this_property": ["Our DFT code, r²SCAN single point (20 atoms, 36 k-points): 10 s on 4 vCPUs (AMD EPYC).", "Our DFT code, HSE06 single point with band energies (20 atoms, 24 k-points, bands at 5 k-points): 1.9 min on 16 vCPUs (Intel Xeon).", "Our DFT code, r²SCAN single point with band energies (20 atoms, 72 k-points, bands at 4 k-points): 32 s on 4 vCPUs (Intel Xeon).", "Our DFT code, r²SCAN DFPT Γ-point phonons, permittivity and Born charges with their ground state (20 atoms, 36 k-points, further k-points of its own for the field's response): 80 s on 16 vCPUs (Intel Xeon).", "Our DFT code, r²SCAN DFPT Γ-point phonons with their ground state (20 atoms, 150 k-points): 2.3 min on 16 vCPUs (Intel Xeon).", "pydefect, finite-size charge corrections, 67 runs: 2 to 6 s each on 4 vCPUs, summing to 2.8 min.", "Its runs, timed or not, include those on the perfect crystal, and the semilocal search for the defect's structures."]}}